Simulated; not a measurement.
{"formula": "Sb3As", "space_group": "Pmm2", "property": "optical response and colour of a metal", "method": {"name": "r²SCAN+rVV10", "program": "dft", "known_error": "In our tests on 21 metals, its reflectance near 633 nm missed the measured one by 4 percentage points in the median, but by 19 to 28 in copper, TiN and AuAl₂, and in an earlier test by 38 in VN."}, "notes": ["The spectrum is that of independent particles, without local fields or spin–orbit coupling. The free electrons' damping isn't calculated, but taken as 0.1 eV. The transitions between bands are smeared by 0.1 eV, and their lifetimes, which would smooth peaks and dips, are left out.", "A reflectance is a flat surface's at normal incidence, and the colour is that of its mirror reflection in daylight. They and ε are means over polarisations. The film is free-standing and has that mean ε, and the sunlight is AM1.5G. The sphere is far smaller than the wavelength, and a value for a range is a mean over photon energy.", "The lowest plasmon is taken as the first energy at which ε₁ rises through zero with an ε₂ under 2, or under 5 if that zero is sharp. The strongest peak of energy loss can lie far higher. Over 8 eV ε₁ often grazes zero, so the plasmon can be many eV wide, and another zero could have counted. Its energy hasn't been tested against measurement."], "values": {"unscreened_plasma_energy_of_free_electrons_eV": 2.84, "least_unscreened_plasma_energy_over_polarisations_eV": 1.76, "polarisation_of_plasmon_and_onset": "along b", "lowest_plasmon_eV": 16.31, "interband_onset_eV": null, "reflectance_percent": {"450 nm": 75, "550 nm": 74, "633 nm": 71, "650 nm": 71}, "permittivity_at_633_nm": {"ε1": -3.2, "ε2": 38}, "interband_ε2": {"0.5 eV": 104, "0.75 eV": 72, "1 eV": 65, "1.25 eV": 47, "1.5 eV": 43, "2 eV": 38, "3 eV": 14, "5 eV": 5.1}, "plasmonic_quality_−ε1/ε2_at_633_nm": 0.08, "colour_CIELAB": {"L*": 89, "a*": -2, "b*": -1, "C*": 2}, "sunlight_absorbed_by_an_opaque_piece_percent": 29, "daylight_through_a_10_nm_film_percent": 10, "width_of_hyperbolic_range_eV": 0.23, "absorption_of_a_small_sphere_in_water_um2_per_um3": {"400 to 700 nm": 7.0, "700 to 1350 nm": 1.9}, "mean_interband_ε2_from_800_to_2500_nm": 63}, "structure": {"cell": {"a": 4.139, "b": 6.025, "c": 4.54}, "sites": [["Sb", "1a", 0, 0, 0], ["Sb", "1b", 0, 0.5, 0.1038], ["Sb", "1c", 0.5, 0, 0.5686], ["As", "1d", 0.5, 0.5, 0.4913]], "relaxed_in": "r²SCAN+rVV10", "starting_structure": "a calculated one from the Alexandria database"}, "ground_state": {"method": "r²SCAN+rVV10", "program": "dft", "energy_above_hull_meV_per_atom": 35, "magnetic_order": "none"}, "notes_on_the_results": {"notes": ["The free electrons' plasma energy is 2.84 eV (1.9 along a, 4.2 along b and 1.8 along c). The plasmon is given for light polarised along b, where the crystal conducts best. That polarisation's ε₁ first rises through zero at 0.23 eV, but with an ε₂ of 479 that is too damped to count as a plasmon. The lowest zero that is sharp, or has little loss, is the plasmon at 16.31 eV.", "Up to 8 eV, the mean ε₂ of the transitions between bands has local peaks of 6.6 at 5.6 eV and 3.7 at 7.6 eV. For light polarised along b, the ε₂ of the transitions between bands is already over 1 at 0.3 eV, the lowest energy that is looked at, so no onset is given. A clear window, in which it stays under 1 just above the plasmon, is looked for only where the plasmon lies under 5 eV.", "At 633 nm, by axis, ε is 3.1 + 47i along a, −35 + 19i along b and 23 + 47i along c. Depending on the polarisation, it reflects 66% along a, 86% along b and 63% along c, a contrast of 23 points.", "Between 0.5 and 5 eV, a small sphere of it in water absorbs with its most prominent peak at 4.80 eV, where its cross-section for each volume is 117 μm² per μm³ and ε is −3.0 + 2.8i for the polarisation that absorbs most. The sphere's plasmon needs ε₁ near −3.5 and a small ε₂.", "From 1.21 eV to 1.44 eV the crystal is hyperbolic: ε₁ is negative for one polarisation and positive for another, and in both larger in size than ε₂. The loss matters least at 1.29 eV, where ε is 30 + 48i along a, −72 + 61i along b and 32 + 27i along c. Its lower end is set by the negative ε₁, and just beyond it ε is −81 + 83i along b. Its upper end is set by the positive ε₁, and just beyond it ε is 32 + 32i along c."]}, "run_times": {"this_property": ["r²SCAN+rVV10 single point with independent-particle optics (4 atoms, 540 k-points, 270-point k-mesh for the optics, 63 bands, k·p interpolation between the k-points): 63 s on 4 vCPUs (AMD EPYC)."]}}